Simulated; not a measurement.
{"formula": "Rb3AcBi2O6", "space_group": "P-3m1", "property": "relaxed structure and formation energy", "method": {"name": "r²SCAN", "program": "dft", "known_error": "On oxides and halides in our tests, it missed measured formation enthalpies by 0.07 eV per atom and volumes by 1% on average."}, "notes": ["A learned potential took the relaxation's first steps, and DFT finished it. No distortion of lower symmetry was looked for, except any that an order of spins or orbitals brings, so the crystal may be unstable against one.", "The values with spin–orbit coupling rest on a further run, with no atom moved. All the others leave it out. In our tests on four compounds of Pb, formation energies lay 0.12 eV per atom below measured enthalpies on average without the coupling, and 0.03 below with it.", "The hull is built from a list of measured and predicted phases of these elements, in the same method. Most of those were relaxed by a learned potential and then loosely by DFT, which in a few left the potential's cell as it was.", "Without spin–orbit coupling, which lowers free atoms of Tl, Pb, Bi and Po, the cohesive energy is too high.", "A label such as Rb1 counts that element's sites, in the structure's order.", "The formation energy is relative to bcc Rb, rhombohedral Bi, fcc Ac and O₂ molecules.", "Our list of phases has no other structure of this formula, so none was compared.", "Actinium has no stable isotope, so this crystal is radioactive."], "values": {"formation_energy_eV_per_atom": -1.948, "energy_above_hull_meV_per_atom": 0, "cohesive_energy_eV_per_atom": 4.23, "band_gap_eV": 3.34, "gap_is_direct": false, "least_direct_gap_eV": 3.55, "density_g_per_cm3": 6.03, "volume_Å3_per_atom": 22.89, "magnetic_order": "none", "formation_energy_with_spin_orbit_eV_per_atom": -1.894, "band_gap_with_spin_orbit_eV": 3.31, "least_direct_gap_with_spin_orbit_eV": 3.47, "dimensions_of_bonding": 3, "is_polar": false, "nearest_neighbours_Å": {"Bi–O": 2.05, "Ac–O": 2.48, "Rb–O": 3.02}, "neighbours": {"Rb1": "6 O at 3.02 Å", "Rb2": "9 O (3 at 3.07 and 6 at 3.28 Å)", "Bi": "3 O at 2.05 Å [BiO₃ trigonal pyramid]", "Ac": "6 O at 2.48 Å [AcO₆ octahedron]", "O": "1 Bi at 2.05 Å, 1 Ac at 2.48 Å and 4 Rb (1 at 3.02, 1 at 3.07 and 2 at 3.28 Å)"}, "shortest_distances_of_other_pairs_Å": {"Rb–Bi": 3.54, "Rb–Ac": 3.77}, "lowest_mixture_of_other_formulas": [{"formula": "RbBiO2", "space_group": "C2/c", "share_of_atoms": 0.5, "formation_energy_eV_per_atom": -1.465, "structure_is_from": "the Materials Project"}, {"formula": "Rb3BiO3", "space_group": "P2_13", "share_of_atoms": 0.292, "formation_energy_eV_per_atom": -1.473, "structure_is_from": "the Materials Project"}, {"formula": "Ac2O3", "space_group": "P-3m1", "share_of_atoms": 0.208, "formation_energy_eV_per_atom": -3.6, "structure_is_from": "the Materials Project"}], "energy_above_that_mixture_meV_per_atom": -36}, "structure": {"cell": {"a": 6.485, "c": 7.543}, "sites": [["Rb", "1a", 0, 0, 0], ["Rb", "2d", "1/3", "2/3", 0.3646], ["Bi", "2d", "1/3", "2/3", 0.8345], ["Ac", "1b", 0, 0, 0.5], ["O", "6i", 0.176, 0.824, 0.6978]], "relaxed_in": "r²SCAN", "before_relaxation": {"source": "a calculated one from the Alexandria database", "space_group": "P-3m1", "cell": {"a": 6.591, "c": 7.653}, "sites": [["Rb", "1a", 0, 0, 0], ["Rb", "2d", "1/3", "2/3", 0.3628], ["Bi", "2d", "1/3", "2/3", 0.8283], ["Ac", "1b", 0, 0, 0.5], ["O", "6i", 0.174, 0.826, 0.6954]]}}, "notes_on_the_results": {"notes": ["Through its 3 O, Bi shares corners with 3 Ac. Through its 6 O, Ac shares corners with 6 Bi. That count leaves out Rb.", "The relaxed crystal is itself among the listed phases, one from Alexandria.", "No moments survive from a start with parallel spins.", "The band gap is indirect, from L to K. The least direct gap lies at a point near k = (0.37, 0.26, 0). Here k is in the reciprocal axes of the conventional cell.", "Without spin–orbit coupling, a wide gap in r²SCAN of an oxide of Bi is typically within about 10% of the measured edge of absorption."]}, "run_times": {"relaxation_and_ground_state": ["The learned potential PET-MAD, first guess at the structure, which DFT may not use (12 atoms): 13 s on 4 vCPUs (AMD EPYC).", "r²SCAN single point, 3 runs (12 atoms): from 9 s (3×3×3 k-mesh) to 36 s (36 k-points, spin-polarised) on 4 vCPUs (Intel Xeon), summing to 68 s.", "r²SCAN relaxation (12 atoms, 36 k-points, 7 steps): 74 s on 4 vCPUs (Intel Xeon).", "r²SCAN single point with band energies, 5 runs (12 atoms, 36 k-points): from 12 s (bands at 4 k-points) to 28 s (bands at 55 k-points) on 4 vCPUs (Intel Xeon), summing to 94 s.", "r²SCAN single point with band energies (12 atoms, 36 k-points, bands at 89 k-points): 13 s on 16 vCPUs (Intel Xeon).", "r²SCAN+SOC single point with band energies (12 atoms, 3×3×3 k-mesh, bands at 11 k-points): 16 s on 16 vCPUs (AMD EPYC).", "Together these used 24 vCPU-minutes."]}}